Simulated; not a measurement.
{"material": "amorphous Si₆₁Al₁₅Mg₁₃B₁₁ oxynitride with 61% N", "nominal_atomic_percent": {"Al": 6.43, "B": 4.71, "Mg": 5.57, "N": 34.86, "O": 22.29, "Si": 26.14}, "how_its_cells_were_made": "The learned potential PET-MAD-S 1.6 cooled 6 melts of about 100 atoms (starting temperature 3800 to 4400 K) at 100 to 120 K/ps, with its pressure corrected to DFT's, to 45% of their starting temperature, and then to 300 K in a few ps. VASP, in r²SCAN+rVV10 without spin, then relaxed each glass's atoms and volume at 0 K. Springs kept the hot anions from pairing. So fast a quench leaves more disorder than a real glass has, and the composition may really crystallise or unmix.", "cell": "Number 4 of 6. One cell's values scatter about the glass's.", "atoms_in_the_cell": {"Al": 7, "B": 5, "Mg": 5, "N": 34, "O": 22, "Si": 25}, "structure": {"method": "A learned potential's quench, last relaxed in r²SCAN+rVV10 by our DFT code.", "cubic_cell_side_angstrom": 10.48, "positions_angstrom": {"Al": [[2.15, 6.12, 10.37], [9.2, 8.47, 5.93], [2.46, 5.59, 3.3], [7.9, 5.01, 8.21], [3.47, 0.95, 8.34], [9.81, 3.95, 10.21], [0.43, 2.39, 5.07]], "B": [[1.14, 7.93, 6.41], [8.03, 1.33, 10.23], [2.21, 7.94, 2.3], [8.33, 2.62, 4.02], [5.83, 2.54, 9.89]], "Mg": [[10.36, 10.04, 0.03], [2.68, 4.14, 6.3], [9.25, 6.33, 1.11], [4.35, 4.26, 1.63], [4.79, 6.55, 8.96]], "N": [[5.05, 8.26, 7.4], [5.25, 8.61, 2.28], [8.43, 1.87, 1.02], [0.35, 2.74, 0.85], [6.41, 8.51, 9.92], [4.11, 8.19, 4.88], [9.57, 8.35, 3.86], [2.54, 9.25, 2.84], [6.06, 3.44, 0.74], [6.5, 6.19, 8.0], [5.52, 5.94, 5.73], [4.05, 4.71, 7.84], [8.23, 4.96, 10.03], [5.15, 0.16, 3.74], [3.93, 9.82, 9.41], [9.02, 8.45, 0.93], [0.4, 1.41, 6.67], [0.48, 9.15, 6.37], [2.94, 4.37, 10.43], [1.34, 6.98, 2.91], [8.49, 0.07, 9.64], [4.31, 6.08, 2.96], [7.04, 2.3, 3.34], [0.62, 3.95, 6.3], [9.67, 2.39, 3.56], [3.04, 7.52, 1.08], [2.32, 4.0, 2.47], [2.28, 2.54, 8.23], [4.6, 2.29, 9.29], [0.55, 5.33, 0.41], [0.29, 6.91, 5.81], [6.75, 3.72, 7.48], [10.41, 0.08, 2.1], [3.01, 10.38, 6.73]], "O": [[9.94, 5.42, 4.22], [2.28, 2.69, 4.83], [2.43, 7.68, 6.78], [4.45, 2.75, 3.37], [9.99, 3.18, 8.68], [6.24, 0.01, 8.03], [9.02, 5.48, 7.02], [1.13, 0.43, 4.54], [8.6, 9.22, 7.46], [7.52, 7.82, 5.75], [7.72, 9.95, 2.74], [7.01, 1.92, 9.55], [8.09, 1.33, 7.02], [2.95, 7.17, 9.21], [6.01, 0.8, 1.33], [1.38, 9.13, 10.09], [7.64, 5.56, 2.01], [2.97, 5.55, 4.98], [5.79, 2.03, 5.69], [5.45, 6.06, 0.54], [8.21, 3.12, 5.29], [2.31, 1.36, 2.49]], "Si": [[5.43, 9.29, 8.76], [6.14, 10.06, 2.42], [6.88, 2.19, 1.67], [2.8, 2.64, 3.34], [5.58, 1.78, 4.12], [4.35, 6.46, 4.67], [1.45, 0.06, 3.0], [7.19, 2.54, 6.44], [1.52, 3.95, 0.96], [9.91, 1.83, 1.95], [3.47, 3.55, 8.98], [3.64, 8.75, 6.5], [0.66, 2.76, 7.62], [4.16, 9.23, 3.56], [7.87, 0.04, 7.93], [7.87, 9.02, 10.33], [6.33, 7.23, 6.63], [10.15, 5.3, 5.93], [1.32, 0.09, 6.22], [6.96, 5.01, 0.69], [5.6, 4.92, 7.15], [0.05, 6.99, 4.08], [2.87, 8.64, 10.01], [9.17, 9.24, 2.51], [4.71, 7.12, 1.67]]}}, "density": {"method": "The volume that VASP's r²SCAN+rVV10 gave after the learned potential's quench.", "known_error": "It was 4% from the measured density (root mean square) in 45 oxide glasses and dense films.", "g_per_cm3": 2.73}, "thermal_conductivity": {"method": "Calculated by the harmonic theory of Allen and Feldman, in r²SCAN+rVV10 without spin, by our plane-wave PAW DFT code. That relaxed the cell's atoms again at its volume, to 0.003 eV/Å, and found its force constants by perturbation theory, at 500 eV and Γ. They were interpolated to 4×4×4 wavevectors, with the long-ranged forces of the Born charges. A mode's diffusivity sums its couplings to the others by the heat flux, and we gave that sum's delta function a Gaussian's standard deviation of 1.7 meV, which is four spacings of the lower half of the modes. The modes have Bose–Einstein statistics, and the structure is frozen at every temperature. Anharmonicity, the long free paths of sound waves, any electrons' heat and a film's interfaces are left out.", "known_error": "It usually reads low, and it failed its check on films. For about 55 bulk oxide glasses at room temperature, it gave a median 0.8 of the measured value, and 0.65 to 1.1 for eight in ten. About a quarter of those were measured as diffusivities, which we multiplied by our own heat capacities. For 19 oxide and nitride films the median was 0.8 too, but that range was 0.5 to 1.6, and it predicted the changes between one laboratory's films no better than assuming none. In–Zn and In–Ga–Zn oxides read 0.45 to 0.75, and no oxide of Hf or Zr could be checked. Other temperatures are nearly unchecked, and the cold values can be much lower still, as Si₃N₄'s was at 100 K.", "at_300_k_w_per_m_k": 1.12, "along_x_y_and_z_at_300_k_w_per_m_k": [1.21, 1.12, 1.01], "by_temperature_w_per_m_k": {"100 K": 0.448, "150 K": 0.695, "200 K": 0.879, "250 K": 1.01, "300 K": 1.12, "400 K": 1.25, "500 K": 1.33, "600 K": 1.38}}, "dielectric_response": {"method": "Perturbation theory in r²SCAN+rVV10 by our DFT code, on a shifted 2×2×2 mesh, with the ions' part from the harmonic modes at Γ. One soft mode can dominate that part in a cell.", "known_error": "These weren't themselves checked against measurements. In 356 oxide cells both constants were a median 2% above those of a method in VASP, whose static constant erred by about 25% against measured oxides. That one was 1.6 to 1.8 times too high for five of nine films with much La or Zr, and only 0.4 to 0.6 of the four highest measured constants, those of Nb₂O₅, SrTa₂O₆, LaLuO₃ and a bismuth borate.", "electronic_dielectric_constant": 3.33, "static_dielectric_constant": 7.29, "mean_born_charges_e": {"Al": 2.72, "B": 2.09, "Mg": 2.05, "N": -2.24, "O": -1.87, "Si": 3.11}}, "run_times": ["r²SCAN+rVV10 relaxation, perturbation theory with a field and Allen–Feldman sums in our DFT code (98 atoms): 355 s on 16 vCPUs (Intel Xeon)."]}